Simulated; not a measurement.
{"formula": "MgIr2Sn", "space_group": "P4/mmm", "property": "optical response and colour of a metal", "method": {"name": "r²SCAN", "program": "dft", "known_error": "In our tests on 21 metals, its reflectance near 633 nm missed the measured one by 4 percentage points in the median, but by 19 to 28 in copper, TiN and AuAl₂, and in an earlier test by 38 in VN."}, "notes": ["The spectrum is that of independent particles, without local fields or spin–orbit coupling. The free electrons' damping isn't calculated, but taken as 0.1 eV. The transitions between bands are smeared by 0.1 eV, and their lifetimes, which would smooth peaks and dips, are left out.", "A reflectance is a flat surface's at normal incidence, and the colour is that of its mirror reflection in daylight. They and ε are means over polarisations. The film is free-standing and has that mean ε, and the sunlight is AM1.5G. The sphere is far smaller than the wavelength, and a value for a range is a mean over photon energy. The dip is the lowest clear local minimum from 390 to 750 nm, and its place is only rough.", "The lowest plasmon is taken as the first energy at which ε₁ rises through zero with an ε₂ under 2, or under 5 if that zero is sharp. The strongest peak of energy loss can lie far higher. Over 8 eV ε₁ often grazes zero, so the plasmon can be many eV wide, and another zero could have counted. Its energy hasn't been tested against measurement."], "caution": "The crystal's structure or ground state is in some doubt; see the notes after the results.", "values": {"unscreened_plasma_energy_of_free_electrons_eV": 5.05, "least_unscreened_plasma_energy_over_polarisations_eV": 4.29, "polarisation_of_plasmon_and_onset": "along c", "lowest_plasmon_eV": 18.76, "interband_onset_eV": null, "reflectance_percent": {"450 nm": 41, "550 nm": 48, "633 nm": 51, "650 nm": 52}, "permittivity_at_633_nm": {"ε1": 0.49, "ε2": 13}, "dip_in_reflectance": {"wavelength_nm": 470, "reflectance_percent": 40}, "interband_ε2": {"0.5 eV": 88, "0.75 eV": 38, "1 eV": 19, "1.25 eV": 14, "1.5 eV": 12, "2 eV": 13, "3 eV": 14, "5 eV": 7.8}, "colour_CIELAB": {"L*": 74, "a*": 2, "b*": 7, "C*": 7}, "sunlight_absorbed_by_an_opaque_piece_percent": 42, "daylight_through_a_10_nm_film_percent": 34, "width_of_hyperbolic_range_eV": 0.0, "absorption_of_a_small_sphere_in_water_um2_per_um3": {"400 to 700 nm": 17, "700 to 1350 nm": 7.1}, "mean_interband_ε2_from_800_to_2500_nm": 29}, "structure": {"cell": {"a": 4.28, "c": 3.445}, "sites": [["Mg", "1a", 0, 0, 0], ["Ir", "2e", 0, 0.5, 0.5], ["Sn", "1c", 0.5, 0.5, 0]], "relaxed_in": "r²SCAN", "starting_structure": "a calculated one from the Open Quantum Materials Database"}, "ground_state": {"method": "r²SCAN", "program": "dft", "energy_above_hull_meV_per_atom": 25, "magnetic_order": "none"}, "notes_on_the_results": {"notes": ["The free electrons' plasma energy is 5.05 eV (4.3 across c and 6.3 along c). The plasmon is given for light polarised along c, where the crystal conducts best. That polarisation's ε₁ first rises through zero at 2.53 eV, but with an ε₂ of 6.7 that is too damped to count as a plasmon. The lowest zero that is sharp, or has little loss, is the plasmon at 18.76 eV.", "Up to 8 eV, the mean ε₂ of the transitions between bands has local peaks of 15 at 3.3 eV and 8.7 at 6.4 eV. For light polarised along c, the ε₂ of the transitions between bands is already over 1 at 0.3 eV, the lowest energy that is looked at, so no onset is given. A clear window, in which it stays under 1 just above the plasmon, is looked for only where the plasmon lies under 5 eV.", "At 633 nm, by axis, ε is 5.0 + 15i across c and −8.6 + 9.9i along c. Depending on the polarisation, it reflects 44% across c and 65% along c, a contrast of 21 points.", "Between 0.5 and 5 eV, a small sphere of it in water absorbs with its most prominent peak at 4.28 eV, where its cross-section for each volume is 50 μm² per μm³ and ε is −0.25 + 6.8i for the polarisation that absorbs most. The sphere's plasmon needs ε₁ near −3.5 and a small ε₂.", "From 1.43 eV to 2.52 eV, ε₁ is negative for one polarisation and positive for another, and that is the widest of several such stretches. But to count as hyperbolic it has to be larger in size than ε₂ in both, and no such range is 0.05 eV wide. Within that stretch it comes nearest at 1.64 eV, where ε is 5.2 + 14i across c and −15 + 13i along c.", "The remaining notes are on the crystal's structure and ground state.", "Another structure of this formula, one from the Materials Project in space group Fm-3m, lies 6 meV per atom below the crystal."]}, "run_times": {"this_property": ["r²SCAN single point with independent-particle optics (4 atoms, 882 k-points, 441-point k-mesh for the optics, 61 bands, k·p interpolation between the k-points): 29 s on 4 vCPUs (AMD EPYC)."]}}